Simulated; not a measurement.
{"series": "CH2CHCH2O* + O* → CH2CHCHO* + OH*, on the clean faces of conductors", "what_changes": "the face", "about": "These values are gathered from the members' own records, and the series may have further members that aren't given here. A pair of members is compared in the methods that have both. The methods disagree on it if two put it in opposite orders, each by more than any stated margin, and it's otherwise too close to tell if one is within that margin. Signs are counted likewise. A percentage is null where the mean size is within the margin. Agreement between methods doesn't show that they're right.", "quantities": [{"quantity": "the reaction's energy, in eV", "methods_and_checks": ["Plane-wave PAW DFT. rev-vdW-DF2 made the structures and vibrations, from starts that learned potentials proposed, and r²SCAN+rVV10, optB88-vdW and RPBE are single points on those structures. optB88-vdW is close kin to rev-vdW-DF2, so their agreement shows little, and RPBE has no dispersion, so it binds large fragments too weakly. A star marks what is adsorbed. Each fragment is alone in its cell on a clean face, where a film that grows is crowded and rough. Energies are electronic, with no zero-point energy unless they say so. Against 9 binding energies of H, O and small molecules on Ru, Rh and Ir, derived from measurements, the mean absolute error was 0.33 eV (29% of the mean size) in rev-vdW-DF2, 0.49 (43%) in r²SCAN+rVV10, 0.33 (29%) in optB88-vdW and 0.29 (25%) in RPBE. In rev-vdW-DF2, all of them were too strong. RPBE's error is mostly that of NH₃ and two alkanes, which it binds too weakly or not at all. In rev-vdW-DF2, 7 differences between them of over 0.2 eV (0.61 on average) were 25% off, and 100% had the right sign. So rev-vdW-DF2 missed our pass mark (0.2 eV and 25%, with differences under 50% off and 85% right in sign). Trends between faces are barely tested. No measured case had a halogen, a precursor or a large ligand, or was on Mo or a compound."], "members": [{"member": "Cu(111)", "rev-vdW-DF2": -0.39, "r²SCAN+rVV10": -0.45, "optB88-vdW": -0.31, "RPBE": -0.29}, {"member": "Ni(111)", "rev-vdW-DF2": -0.21, "r²SCAN+rVV10": -0.25, "optB88-vdW": -0.22, "RPBE": -0.21}, {"member": "Rh(111)", "rev-vdW-DF2": -0.4, "r²SCAN+rVV10": -0.48, "optB88-vdW": -0.34, "RPBE": -0.26}, {"member": "Ru(0001)", "rev-vdW-DF2": 0.31, "r²SCAN+rVV10": 0.33, "optB88-vdW": 0.35, "RPBE": 0.3}], "agreement": {"margin": 0.05, "all methods but RPBE": {"on_each_member's_sign": {"agree": 4, "disagree": 0}, "on_each_pair's_order": {"agree": 5, "disagree": 0, "too_close_to_tell": 1}}, "all methods": {"on_each_member's_sign": {"agree": 4, "disagree": 0}, "on_each_pair's_order": {"agree": 4, "disagree": 0, "too_close_to_tell": 2}}, "r²SCAN+rVV10 against rev-vdW-DF2": {"on_each_member's_sign": {"agree": 4, "disagree": 0}, "on_each_pair's_order": {"agree": 5, "disagree": 0, "too_close_to_tell": 1}, "mean_difference": -0.04, "mean_absolute_difference_as_percent_of_the_mean_size": 15.3, "mean_absolute_difference_in_changes_between_members_as_percent_of_their_mean_size": 13.9}, "optB88-vdW against rev-vdW-DF2": {"on_each_member's_sign": {"agree": 4, "disagree": 0}, "on_each_pair's_order": {"agree": 5, "disagree": 0, "too_close_to_tell": 1}, "mean_difference": 0.0425, "mean_absolute_difference_as_percent_of_the_mean_size": 14.5, "mean_absolute_difference_in_changes_between_members_as_percent_of_their_mean_size": 12.6}, "RPBE against rev-vdW-DF2": {"on_each_member's_sign": {"agree": 4, "disagree": 0}, "on_each_pair's_order": {"agree": 4, "disagree": 0, "too_close_to_tell": 2}, "mean_difference": 0.0575, "mean_absolute_difference_as_percent_of_the_mean_size": 19.1, "mean_absolute_difference_in_changes_between_members_as_percent_of_their_mean_size": 23.8}}}, {"quantity": "the barrier, as the rise from the reactants to the highest of them, the top and the products, in eV", "methods_and_checks": ["Plane-wave PAW DFT. rev-vdW-DF2 made the structures and vibrations, from starts that learned potentials proposed, and r²SCAN+rVV10, optB88-vdW and RPBE are single points on those structures. optB88-vdW is close kin to rev-vdW-DF2, so their agreement shows little, and RPBE has no dispersion, so it binds large fragments too weakly. A star marks what is adsorbed. Each fragment is alone in its cell on a clean face, where a film that grows is crowded and rough. Energies are electronic, with no zero-point energy unless they say so. Against 15 barriers of small molecules on Ru, Rh, Ir and NiAl, derived from measurements (three are those of functionals that match molecular beams, one of them RPBE), the mean absolute error was 0.41 eV (46% of the mean size) in rev-vdW-DF2, 0.50 (55%) in r²SCAN+rVV10, 0.35 (39%) in optB88-vdW and 0.16 (18%) in RPBE. On average rev-vdW-DF2 put the 7 from the gas 0.56 eV (77%) too low, the 5 splittings on the surface 0.29 eV (31%) too low and the 3 recombinations 0.28 eV (22%) too high. In rev-vdW-DF2, 29 differences between them of over 0.2 eV (0.87 on average) were 58% off, and 86% had the right sign. So rev-vdW-DF2 missed our pass mark (0.2 eV and 25%, with differences under 50% off and 85% right in sign). RPBE met it. Trends between faces are barely tested. No measured case had a halogen, a precursor or a large ligand, or was on Mo or a silicide."], "members": [{"member": "Cu(111)", "rev-vdW-DF2": 0.75, "r²SCAN+rVV10": 0.88, "optB88-vdW": 0.78, "RPBE": 0.73}, {"member": "Ni(111)", "rev-vdW-DF2": 1.21, "r²SCAN+rVV10": 1.38, "optB88-vdW": 1.27, "RPBE": 1.24}, {"member": "Rh(111)", "rev-vdW-DF2": 1.16, "r²SCAN+rVV10": 1.22, "optB88-vdW": 1.26, "RPBE": 1.24}, {"member": "Ru(0001)", "rev-vdW-DF2": 1.63, "r²SCAN+rVV10": 1.73, "optB88-vdW": 1.67, "RPBE": 1.66}], "agreement": {"margin": 0.05, "all methods but RPBE": {"on_each_member's_sign": {"agree": 4, "disagree": 0}, "on_each_pair's_order": {"agree": 5, "disagree": 0, "too_close_to_tell": 1}}, "all methods": {"on_each_member's_sign": {"agree": 4, "disagree": 0}, "on_each_pair's_order": {"agree": 5, "disagree": 0, "too_close_to_tell": 1}}, "r²SCAN+rVV10 against rev-vdW-DF2": {"on_each_member's_sign": {"agree": 4, "disagree": 0}, "on_each_pair's_order": {"agree": 5, "disagree": 0, "too_close_to_tell": 1}, "mean_difference": 0.115, "mean_absolute_difference_as_percent_of_the_mean_size": 9.7, "mean_absolute_difference_in_changes_between_members_as_percent_of_their_mean_size": 13.4}, "optB88-vdW against rev-vdW-DF2": {"on_each_member's_sign": {"agree": 4, "disagree": 0}, "on_each_pair's_order": {"agree": 5, "disagree": 0, "too_close_to_tell": 1}, "mean_difference": 0.0575, "mean_absolute_difference_as_percent_of_the_mean_size": 4.8, "mean_absolute_difference_in_changes_between_members_as_percent_of_their_mean_size": 8.6}, "RPBE against rev-vdW-DF2": {"on_each_member's_sign": {"agree": 4, "disagree": 0}, "on_each_pair's_order": {"agree": 5, "disagree": 0, "too_close_to_tell": 1}, "mean_difference": 0.03, "mean_absolute_difference_as_percent_of_the_mean_size": 3.4, "mean_absolute_difference_in_changes_between_members_as_percent_of_their_mean_size": 11.2}}}]}